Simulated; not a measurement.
{"formula": "K4H3Br", "space_group": "P-3m1", "property": "effective masses", "method": {"name": "r²SCAN+rVV10 without spin–orbit coupling or phonons, as the bare bands' conductivity masses, averaged over each edge's carriers at 300 K", "program": "The DFT code and BoltzTraP2 26.3.1", "known_error": "We have no test on bands as narrow as its holes', whose masses depend strongly on the functional, and whose real carriers often hop as small polarons, while in our tests the electrons' masses of 12 semiconductors were 8% off HSE06's."}, "notes": ["A carrier's mass is the harmonic mean over directions.", "The distance to the next band is the least at one k-point, among the states within 0.1 eV of the edge.", "The remaining notes are on the crystal's structure and ground state.", "The gap in r²SCAN+rVV10 is typically 20 to 30% too narrow, by our tests."], "values": {"electron_mass_mₑ": 0.56, "electron_masses_by_direction_mₑ": {"in the ab plane": 0.7, "along c": 0.4}, "electron_density_of_states_mass_mₑ": 0.62, "effective_density_of_conduction_states_at_300_K_per_cm3": 1.2e+19, "conduction_bottom_at": "A", "distance_to_the_next_conduction_band_eV": 0.68, "hole_mass_mₑ": 7.8, "hole_masses_by_direction_mₑ": {"in the ab plane": 6.6, "along c": 12}, "hole_density_of_states_mass_mₑ": 9.0, "effective_density_of_valence_states_at_300_K_per_cm3": 6.7e+20, "valence_top_at": "H", "distance_to_the_next_valence_band_eV": 0.15}, "structure": {"cell": {"a": 4.047, "c": 14.397}, "sites": [["K", "2d", "1/3", "2/3", 0.1173], ["K", "2d", "1/3", "2/3", 0.6504], ["H", "1a", 0, 0, 0], ["H", "2c", 0, 0, 0.2344], ["Br", "1b", 0, 0, 0.5]], "relaxed_in": "r²SCAN+rVV10", "starting_structure": "a calculated one from the Alexandria database"}, "ground_state": {"method": "r²SCAN+rVV10", "program": "dft", "energy_above_hull_meV_per_atom": 54, "magnetic_order": "none"}, "run_times": {"this_property": ["r²SCAN+rVV10 single point with band energies (8 atoms, 72 k-points, bands at 36 k-points): 6 s on 4 vCPUs (Intel Xeon).", "r²SCAN+rVV10 single point with band energies, 4 runs (8 atoms, 72 k-points): from 4 s (bands at 155 k-points) to 9 s (bands at 320 k-points) on 16 vCPUs (Intel Xeon), summing to 25 s.", "BoltzTraP2, band interpolation and Boltzmann transport (8 atoms, 4 bands, 326 irreducible k-points): 5 s on 4 vCPUs (AMD EPYC).", "Together these used 7.4 vCPU-minutes."]}}